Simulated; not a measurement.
{"formula": "CoS", "space_group": "P6_3/m", "property": "plasma frequency and Fermi velocity", "method": {"name": "r²SCAN", "program": "The DFT code and BoltzTraP2 26.3.1", "known_error": "In our tests on 28 metals, its plasma frequencies missed the measured ones by 13% in the median and were mostly too high, most of all in the magnets Fe and FeSn, at 1.7 and 2.6 times the measured."}, "notes": ["BoltzTraP2 interpolated the bands from 273 irreducible k-points. The sums over the Fermi surface are at 300 K, without spin–orbit coupling. The plasma frequency is Drude's, unscreened. All electrons are taken to have one mean free path λ, which isn't calculated. Correlations that make electrons heavier are left out.", "These are the figures of the magnetic order that is given, and can change much with that order.", "The remaining notes are on the crystal's structure and ground state.", "Without a U, r²SCAN can turn an insulating sulfide or selenide with moments into a metal, as r²SCAN did GaV₄S₈ in our tests, though most such metals had no gap in HSE06 either.", "r²SCAN can give a metal moments that are too large, or that the real one lacks, and can choose the wrong order."], "caution": "Some of these results are doubtful; see the notes after them.", "values": {"plasma_frequency_eV": 1.74, "rms_fermi_velocity_1e5_m_per_s": 2.44, "resistivity_times_mean_free_path_1e-16_ohm_m2": 42.1, "lowest_plasma_frequency_eV": 0.59, "highest_plasma_frequency_eV": 2.91, "resistivity_times_mean_free_path_along_best_axis_1e-16_ohm_m2": 15.6, "resistivity_times_mean_free_path_along_worst_axis_1e-16_ohm_m2": 282}, "structure": {"cell": {"a": 8.368, "c": 3.682}, "sites": [["Co", "6h", 0.0462, 0.4231, 0.25], ["S", "6h", 0.1028, 0.7092, 0.25]], "relaxed_in": "r²SCAN", "starting_structure": "a calculated one from the Alexandria database"}, "ground_state": {"method": "r²SCAN", "program": "dft", "energy_above_hull_meV_per_atom": 129, "magnetic_order": "antiferromagnetic"}, "notes_on_the_results": {"notes": ["The plasma frequency is 0.59 eV in the ab plane and 2.91 along c, with a root mean square of 1.74. On their own k-mesh, these sums have 0.36 states per eV and atom at the Fermi level.", "The resistivity times λ is 282 × 10⁻¹⁶ Ω m² in the ab plane and 15.6 along c, with a harmonic mean of 42.1.", "Its free electrons move almost only along one direction. Such a metal often opens a gap by a Peierls distortion, which needs a larger cell or less symmetry than the relaxation allows.", "The remaining notes are on the crystal's structure and ground state.", "The crystal lies 129 meV per atom above another structure of this formula, one from our own calculations in space group F-43m."]}, "run_times": {"this_property": ["r²SCAN single point with band energies, 5 runs (12 atoms, 504 k-points, spin-polarised): from 25 s (bands at 56 k-points) to 55 s (bands at 320 k-points) on 16 vCPUs (AMD EPYC), summing to 3.5 min.", "BoltzTraP2, band interpolation and Boltzmann transport, 3 runs (12 atoms, 12 bands): from 5 s (56 irreducible k-points) to 5 s (273 irreducible k-points) on 4 vCPUs (AMD EPYC), summing to 15 s.", "Together these used 58 vCPU-minutes."]}}